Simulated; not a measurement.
{"formula": "AlGeO3", "space_group": "P-31m", "property": "point defect", "of": {"defect": "Cl on O's site"}, "method": {"name": "r²SCAN supercell at one k-point, searched from several starting structures in PBEsol, relaxed in VASP, given its energies by single points in our DFT code, corrected for its size, and set against HSE06's band edges", "program": "VASP 6.6.1 for the supercells' structures, with our DFT code for their energies, our DFT code for the band edges and the permittivity, and pydefect 0.10.1 for the correction", "known_error": "Twenty donors' levels were 0.15 eV from measured ones on average, but the seven deeper than 0.1 eV were 0.4 off and the worst 1.4; formation energies were 0.5 eV off for Schottky and Frenkel pairs, nearly all in halides, and a like calculation of neutral oxygen vacancies was 0.8 eV off. All those tests but the oxygen vacancies' had VASP's energies for the supercells, and not our DFT code's. The cells weren't relaxed again in our DFT code, which would usually change the energies only slightly. A capture's relaxation and emission peak are more sensitive to that."}, "notes": ["Charges from +1 to −1 were calculated, in a supercell of 80 atoms whose images lie 9.6 Å apart. There, at one mean-value k-point, away from Γ, VASP relaxed twelve defect structures with PBEsol, and then, with r²SCAN, the best at each charge that the defect held. A relaxation stops, often at its first step in the second functional, once it is predicted to gain under 4 meV more in the first or 8 meV in the second, and that gain is counted. One that runs out of steps may have up to 50 meV left. The size correction (after Kumagai and Oba) uses a static permittivity of 6.8 to 9.9 by axis.", "The remaining notes are on the crystal's structure and ground state.", "The gap in r²SCAN is typically 20 to 30% too narrow, by our tests."], "caution": "Some of these results are doubtful; see the notes after them.", "values": {"host_band_gap_eV": 5.04, "stable_charges": [1, -1], "further_charges_may_be_stable": true, "transition_levels": [{"charges": "+1/-1", "above_valence_band_eV": 3.57, "below_conduction_band_eV": 1.46}], "formation_energy_with_fermi_level_at_valence_band_top_eV": {"+1": -0.64, "0": 2.94, "-1": 6.5}, "formation_energy_with_fermi_level_in_mid_gap_eV": 1.88, "growth_for_these_energies": {"favours_the_defect": "most", "chemical_potentials_from_elements_at_0_K_eV": {"Cl": -1.37, "O": -2.73}, "in_equilibrium_with": ["the phases into which the crystal would decompose, in its place", "elemental Ge", "solid GeO₂ from the Materials Project", "solid GeCl₄ from the Materials Project"]}, "capture_of_a_carrier": {"charge_before": -1, "captures": "hole", "zero_phonon_line_eV": 3.56, "relaxation_energy_eV": 1.11, "mean_phonon_energy_meV": 60, "huang_rhys_factor": 18.5, "classical_barrier_to_nonradiative_capture_eV": 1.35, "emission_peak_if_radiative_eV": 2.45, "emission_width_at_300_K_eV": 0.67}}, "structure": {"cell": {"a": 4.822, "c": 5.785}, "sites": [["Al", "2c", "1/3", "2/3", 0], ["Ge", "2e", 0, 0, 0.2916], ["O", "6k", 0.3446, 0, 0.1798]], "relaxed_in": "r²SCAN", "starting_structure": "a calculated one from the Open Quantum Materials Database"}, "ground_state": {"method": "r²SCAN", "program": "our DFT code", "energy_above_hull_meV_per_atom": 19, "magnetic_order": "none"}, "notes_on_the_results": {"notes": ["Aligned by the mean electrostatic potential, HSE06's valence-band top lies 0.61 eV below r²SCAN's, and its conduction-band bottom 0.30 eV above r²SCAN's, whose gap is 4.13 eV with the supercell's settings. Unless it is said below, a deep level stays put while those edges move, so its depth changes by that edge's shift.", "The formation energies and levels are from single points in our DFT code with r²SCAN, at the same k-point, on the structures that VASP relaxed: the perfect cell's and the defect's at charges of +1, 0 and −1. The elements' energies are our DFT code's too, as the chemical potentials are. The structures, the spins, the orbitals that decide which states count and the relaxation that follows a capture are VASP's. So are r²SCAN's own gap and band edges above.", "The level (+1/−1) takes more than one electron at once, but there the charge 0 lies 0.01 eV higher, so near that a negative U isn't shown.", "At a charge of +1, it has 1 Ge at 2.26 Å and 2 Al at 2.48 Å, where O had 1 Ge at 1.78 Å and 2 Al at 1.89 Å, and lies 0.7 Å off the site. At a charge of −1, it has 2 Al at 2.29 Å and 2 O at 2.77 Å, where O had 1 Ge at 1.78 Å, 2 Al at 1.89 Å and 2 O at 2.74 Å (of which 1 Ge is now 3.33 Å away), and lies 0.6 Å off the site, and one Ge atom has moved 1.6 Å away from the defect's site.", "These energies put the crystal 19 meV per atom above its competing phases of other formulas, which is within the functional's error, so it is taken as level with them, which narrows the chemical potentials' range or fixes them.", "At a charge of −1 the defect can capture a hole from the valence-band top, which frees 3.56 eV. The atoms then move, and give 1.11 eV to phonons, so the emission peaks at 2.45 eV. Of that relaxation, 0.27 eV is the correction for the cell's size, mostly for the ions' polarisation beyond it. The motion and its forces are only those within the cell. By the forces that set off that motion, the phonons' mean energy is 60 meV, and so the Huang–Rhys factor is 19. That makes the band 0.61 eV wide at half its height in the cold, and 0.67 eV at 300 K. The two states' parabolas cross 1.3 eV up, which is the classical barrier to capture without light. Any error in HSE06's gap passes into these energies. This capture is at the level (0/−1), 3.56 eV above the valence-band top and 1.47 eV below the conduction-band bottom. That isn't among the levels above, since the state at a charge of 0 misses being stable by 0.01 eV where it comes nearest. In that state, with one unpaired electron and 60% of the atoms' spin on two Ge, it has 2 Al at 2.33 Å and 2 O at 2.80 Å, where O had 1 Ge at 1.78 Å, 2 Al at 1.89 Å and 2 O at 2.74 Å (of which 1 Ge is now 3.01 Å away), and lies 0.6 Å off the site, and one Ge atom has moved 1.3 Å away from the defect's site. Stiff modes rule the phonons' mean energy, so the Huang–Rhys factor is a lower bound. In our tests in GaN, this method's emission peaks were 0.15 to 0.9 eV too low.", "Cl₂ and O₂ are taken as no richer than at 1000 K and 1 bar, and all else is at 0 K. With the Fermi level less than 0.64 eV above the valence-band top its energy is below zero, so it would form until it had pushed the Fermi level back. The supercell's shape and volume were held, and the strain around this Cl reaches its images, so the formation energies may be too high or too low.", "Only the nearest neighbours are listed, so longer bonds may be left out. HSE06 often makes so wide a gap too narrow, by a few tenths of an eV or, in the widest, by over 2 eV, so levels may lie further from one edge or both than is given, and one just inside the true gap may be missed. The edges' error also passes into the formation energies of charged states, and of those with a shallow or localised carrier."]}, "run_times": {"this_property": ["Our DFT code, r²SCAN single point, 5 runs: from 8 s (10 atoms, 81 k-points) to 33 s (80 atoms, 1 k-point, spin-polarised) on 4 vCPUs, summing to 94 s.", "Our DFT code, HSE06 single point with band energies (10 atoms, 4×4×4 k-mesh, bands at 1 k-point): 8 s on 16 vCPUs (AMD EPYC).", "Our DFT code, r²SCAN single point with band energies (10 atoms, 180 k-points, bands at 4 k-points): 6 s on 4 vCPUs (Intel Xeon 6975P-C).", "Our DFT code, r²SCAN DFPT Γ-point phonons, permittivity and Born charges with their ground state (10 atoms, 81 k-points, further k-points of its own for the field's response): 22 s on 4 vCPUs (AMD EPYC 9R45).", "pydefect, finite-size charge corrections, 14 runs: 2 to 3 s each on 4 vCPUs, summing to 35 s.", "Its runs, timed or not, include those on the perfect crystal, and any on an element, but not those behind its hull of competing phases."]}}